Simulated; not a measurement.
{"formula": "Cu2CdSiSe3S", "space_group": "Cm", "property": "point defect", "of": {"defect": "N on Se's site", "site": ["Se", "4b", 0.1274, 0.2235, 0.7484]}, "method": {"name": "r²SCAN supercell at one k-point, searched from several starting structures in PBEsol, corrected for its size, and set against HSE06's band edges", "program": "VASP 6.6.1, with our DFT code for the band edges and the permittivity, and pydefect 0.10.1 for the correction", "known_error": "Twenty-four acceptors' levels were 0.26 eV from measured ones on average, and mostly too deep, and localised holes were up to 0.8 eV too deep; formation energies were 0.5 eV off for Schottky and Frenkel pairs, nearly all in halides, and a like calculation of neutral oxygen vacancies was 0.8 eV off."}, "notes": ["Charges from +1 to −1 were calculated, in a supercell of 48 atoms whose images lie 10.4 Å apart. There, at one mean-value k-point, away from Γ, VASP relaxed nine defect structures with PBEsol, and then, with r²SCAN, the best at each charge that the defect held. A relaxation stops, often at its first step in the second functional, once it is predicted to gain under 4 meV more in the first or 8 meV in the second, and that gain is counted. One that runs out of steps may have up to 50 meV left. The size correction (after Kumagai and Oba) uses a static permittivity of 10.1 to 11.2 by axis. Of two sites it is on the one that is lowest at a charge of −1, by 0.08 eV in PBEsol. Its other charges were started only there, and on another site its levels may differ.", "N₂ is taken as no richer than at 1000 K and 1 bar, and all else is at 0 K.", "Only the nearest neighbours are listed, so longer bonds may be left out.", "The remaining notes are on the crystal's structure and ground state.", "r²SCAN puts Cu's and Ag's filled d levels too high, so such a compound's gap is typically 0.6 to 1.1 eV too narrow, and can close."], "caution": "Some of these results are doubtful; see the notes after them.", "values": {"host_band_gap_eV": 1.67, "stable_charges": [0, -1], "further_charges_may_be_stable": true, "transition_levels": [{"charges": "0/-1", "above_valence_band_eV": 0.43, "below_conduction_band_eV": 1.24}], "formation_energy_with_fermi_level_at_valence_band_top_eV": {"0": 3.13, "-1": 3.56}, "formation_energy_with_fermi_level_in_mid_gap_eV": 2.72, "growth_for_these_energies": {"favours_the_defect": "most", "chemical_potentials_from_elements_at_0_K_eV": {"N": -1.98, "Se": -0.63}, "in_equilibrium_with": ["the phases into which the crystal would decompose, in its place", "solid CdSe from the Materials Project", "solid Cu₄Si from our own calculations", "solid Cd₄SiSe₆ from the Materials Project", "solid Cu₂CdSiSe₄ from the Materials Project", "solid Si₃N₄ from the Materials Project"]}, "unpaired_electrons": {"0": 1, "-1": 0}, "capture_of_a_carrier": {"charge_before": 0, "captures": "electron", "zero_phonon_line_eV": 1.24, "relaxation_energy_eV": 0.12, "mean_phonon_energy_meV": null, "huang_rhys_factor": null, "classical_barrier_to_nonradiative_capture_eV": null, "emission_peak_if_radiative_eV": 1.12, "emission_width_at_300_K_eV": 0.19}}, "structure": {"cell": {"a": 7.996, "b": 8.022, "c": 6.658, "beta": 126.3}, "sites": [["Cu", "4b", 0, 0.2357, 0], ["Cd", "2a", 0.4883, 0, 0.4791], ["Si", "2a", 0.9994, 0, 0.4806], ["Se", "2a", 0.6423, 0, 0.2172], ["Se", "4b", 0.1274, 0.2235, 0.7484], ["S", "2a", 0.0897, 0, 0.2321]], "relaxed_in": "r²SCAN", "starting_structure": "a calculated one from the Open Quantum Materials Database"}, "ground_state": {"method": "r²SCAN", "program": "our DFT code", "energy_above_hull_meV_per_atom": 7, "magnetic_order": "none"}, "notes_on_the_results": {"notes": ["Aligned by the mean electrostatic potential, HSE06's valence-band top lies 0.62 eV below r²SCAN's, and its conduction-band bottom 0.13 eV above r²SCAN's, whose gap is 0.92 eV with the supercell's settings. Unless it is said below, a deep level stays put while those edges move, so its depth changes by that edge's shift.", "At the level (0/−1) the hole is localised on a pair of Cu that were 3.02 Å apart, though it is at the point of spreading. Its energy is taken from the orbital that it empties, in the distorted cell with that orbital filled, since r²SCAN would spread it out, and moves with the valence-band top from r²SCAN to HSE06. It isn't known whether the defect can turn positive, since no starting structure put a second hole into the first one's distortion.", "At a charge of −1, it has 1 Si at 1.68 Å, 2 Cu at 1.98 Å and 1 Cd at 2.23 Å, where Se had 1 Si at 2.30 Å, 2 Cu at 2.42 Å and 1 Cd at 2.65 Å, and lies 0.3 Å off the site. At a charge of 0 the defect has the localised hole. It is shared by two Cu, which close from 3.02 to 2.71 Å and hold 31% and 30% of its orbital.", "These energies put the crystal 7 meV per atom above its competing phases of other formulas, which is within the functional's error, so it is taken as level with them, which narrows the chemical potentials' range or fixes them.", "At a charge of 0 the defect can capture an electron from the conduction-band bottom, which frees 1.24 eV. The atoms then move, by 4.2 amu^½ Å in mass-weighted distance, and give 0.12 eV to phonons, so the emission peaks at 1.12 eV. Of that relaxation, 0.05 eV is the correction for the cell's size, mostly for the ions' polarisation beyond it. The motion and its forces are only those within the cell. They relax too little within the cell for the phonons' energy to be told from noise, but by a classical estimate the band is 0.19 eV wide at half its height at 300 K. As it came, that energy is 46 meV, for a Huang–Rhys factor of 2.7, which is only for information. The two states' parabolas cross 2.6 eV up, which is the classical barrier to capture without light. Any error in HSE06's gap passes into these energies. With so little relaxation the barrier can't be told from noise either. In our tests in GaN, this method's emission peaks were 0.15 to 0.9 eV too low.", "At a charge of +1 at least one starting structure didn't settle, or rearranged the whole cell, and is left out."]}, "run_times": {"this_property": ["Our DFT code, r²SCAN single point (8 atoms, 60 k-points): 9 s on 4 vCPUs (AMD EPYC).", "Our DFT code, HSE06 single point with band energies (8 atoms, 100 k-points, bands at 2 k-points): 2.0 min on 16 vCPUs (Intel Xeon).", "Our DFT code, r²SCAN single point with band energies (8 atoms, 5×5×5 k-mesh, bands at 4 k-points): 28 s on 4 vCPUs (Intel Xeon).", "Our DFT code, r²SCAN DFPT Γ-point phonons, permittivity and Born charges with their ground state (8 atoms, 128 k-points, 432-point k-mesh for the density and further k-points of its own for the field's response): 2.2 min on 16 vCPUs (AMD EPYC).", "pydefect, finite-size charge corrections, 11 runs: 1 to 4 s each on 4 vCPUs, summing to 33 s.", "Its runs, timed or not, include those on the perfect crystal, and any on an element, but not those behind its hull of competing phases."]}}